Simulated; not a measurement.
{"material": "amorphous C₆₂H₂₁Si₁₇ at 2.788 g/cm³", "family": "covalent amorphous films", "design": {"base": "C", "second": "H", "second_percent": 21, "third": "Si", "third_percent": 17, "fourth": null, "fourth_percent": 0, "packing": 105}, "nominal_atomic_percent": {"C": 62.0, "H": 21.0, "Si": 17.0}, "method": "One cell of this glass, which learned potentials quenched from the melt and DFT then relaxed. One cell's values scatter about the glass's. Springs hindered gas molecules from forming while it was hot, and where there is Si they also hinder any O from bonding to C or H. The density is an input. So fast a quench leaves far more dangling bonds than a real film has, and the composition may really crystallise or unmix. VASP then calculated the cells in r²SCAN+rVV10 at one k-point, without spin. A cell counts as relaxed if no force is over 0.15 eV/Å. A learned potential proposes how the ions follow a strain or a field, and directions in which it slides are pinned. That can leave one cell's modulus a fifth too high. The moduli are Voigt's averages, an upper bound. Neighbours are counted within 0.4 Å of the sum of their covalent radii but not across four-membered rings, and their means are over the atoms other than hydrogen. The mean bond length averages each kind of bond's median, and leaves out bonds to hydrogen. The formation energy is from the elements' crystals and molecules, whose runs had their own cutoff and k-meshes, with no correction. The electrons' responses are plain r²SCAN's. The spectrum is of independent electrons on a finer mesh, with the empty bands raised by HSE06's shift. The index is at 633 nm, from ε∞ in a finite field, with that spectrum's dispersion. A defect's absorption can pull a cell's index below √ε∞.", "check_against_measurements": {"summary": "Against measurements on deposited films, at their measured densities, this method's mean error, and its root-mean-square error in a change, were: Young's modulus 15% high and 31% (9 cases, and 4 with no value); index 31% high and 76% (10 cases, and 7 with no value); dielectric constant κ 4% low and 23% (13 cases, and 1 with no value). Over amorphous materials of all sorts, they were 1% high and 2% for 50 bond lengths, and 1% high and 13% for 53 coordination numbers. The index did no better than predicting no change. No formation energy or thermal conductivity was compared.", "properties": {"Young's modulus": {"bar": "missed, with an error in a change of 31%, against a bar of 22% and 143% for predicting no change", "least_change_taken_as_resolved": "37%"}, "dielectric constant κ": {"bar": "missed, with an error in a change of 23%, against a bar of 15% and 40% for predicting no change", "least_change_taken_as_resolved": "27%"}, "mean bond length": {"bar": "missed, with an error in a change of 2.7% among films, against a bar of 2% and 22% for predicting no change", "least_change_taken_as_resolved": "4%"}, "mean coordination number": {"bar": "missed, with an error in a change of 13% (15% among films), against a bar of 10% and 69% for predicting no change", "least_change_taken_as_resolved": "17%"}}, "failed": {"refractive index": "an error in a change of 76%, against a bar of 3.5% and 18% for predicting no change"}}, "atoms_in_the_cell": {"C": 70, "H": 24, "Si": 19}, "density_g_per_cm3": 2.788, "youngs_modulus_gpa": 325.012, "mean_coordination": 3.82, "mean_bond_length_angstrom": 1.704, "formation_energy_ev_per_atom": 0.404, "pressure_gpa": 16.664, "bulk_modulus_gpa": 217.826, "shear_modulus_gpa": 129.867, "hse06_gap_between_levels_at_gamma_ev": 0.347, "failures": ["It gave no response to a field. The electrons didn't reach self-consistency."], "structure_from_the_learned_potential": {"cubic_cell_side_angstrom": 9.409, "positions_angstrom": {"C": [[5.341, 0.367, 0.912], [6.627, 0.443, 0.384], [5.928, 2.906, 3.395], [2.63, 9.284, 4.742], [7.476, 5.942, 4.11], [2.424, 8.551, 5.953], [0.951, 3.471, 0.692], [2.222, 1.18, 0.205], [7.997, 5.319, 5.43], [7.719, 1.278, 0.829], [6.825, 7.044, 7.45], [6.282, 7.912, 8.398], [6.538, 7.091, 4.467], [5.514, 2.668, 1.937], [1.524, 4.742, 1.082], [0.598, 5.819, 1.236], [2.696, 8.517, 3.53], [4.138, 1.48, 7.625], [3.4, 6.447, 2.453], [6.117, 9.127, 5.792], [7.039, 8.971, 8.838], [6.565, 1.741, 4.071], [4.323, 6.581, 8.687], [8.652, 4.434, 8.414], [3.788, 5.44, 4.948], [8.88, 5.263, 2.08], [5.041, 7.719, 9.012], [5.672, 1.042, 5.121], [2.393, 7.167, 5.957], [4.853, 5.648, 7.701], [8.34, 9.244, 8.384], [3.257, 8.515, 1.158], [3.165, 9.204, 2.444], [7.943, 7.543, 6.602], [2.345, 9.295, 7.128], [4.615, 8.63, 0.588], [8.796, 6.368, 6.141], [8.669, 6.308, 3.176], [4.875, 1.359, 1.813], [2.793, 7.083, 1.262], [7.632, 3.793, 7.478], [0.335, 8.077, 1.597], [2.696, 4.964, 0.182], [6.56, 3.075, 8.276], [3.001, 6.546, 4.842], [1.436, 3.945, 4.702], [2.513, 9.246, 0.102], [8.628, 7.71, 2.605], [8.797, 8.539, 7.317], [3.821, 1.024, 2.672], [7.588, 4.532, 1.634], [0.195, 2.044, 8.342], [4.493, 4.886, 3.886], [1.295, 7.028, 1.533], [2.295, 8.581, 8.308], [5.368, 3.868, 4.323], [2.031, 6.408, 7.138], [6.896, 4.746, 6.406], [8.908, 0.922, 9.213], [1.781, 1.863, 8.353], [2.024, 7.157, 8.415], [0.068, 3.358, 9.089], [6.204, 5.861, 7.178], [2.622, 1.349, 7.204], [3.007, 6.4, 9.348], [5.765, 7.891, 3.44], [5.737, 3.842, 5.786], [2.95, 7.128, 3.582], [4.289, 5.312, 2.5], [7.248, 8.184, 5.302]], "H": [[0.913, 4.127, 6.792], [7.39, 2.139, 4.685], [1.614, 4.947, 5.072], [4.494, 0.465, 7.811], [2.131, 2.882, 8.443], [6.311, 8.749, 3.06], [5.409, 7.349, 2.59], [6.406, 9.4, 6.8], [5.778, 6.661, 5.118], [0.015, 4.443, 2.573], [0.121, 6.78, 5.441], [4.17, 1.958, 8.606], [2.581, 4.41, 8.664], [1.93, 4.636, 2.111], [7.626, 1.378, 6.468], [6.539, 6.881, 1.144], [0.352, 8.732, 6.895], [0.203, 6.247, 3.736], [4.898, 8.3, 3.93], [2.721, 5.556, 7.234], [5.229, 8.503, 5.956], [1.886, 3.954, 3.712], [8.147, 5.102, 9.1], [7.675, 7.882, 2.111]], "Si": [[9.012, 3.714, 4.867], [2.577, 2.745, 5.755], [5.622, 2.213, 6.699], [8.701, 2.369, 6.683], [3.854, 1.295, 4.513], [7.868, 1.146, 2.816], [0.166, 7.106, 9.267], [5.3, 4.274, 8.866], [3.977, 3.891, 1.23], [4.089, 4.47, 6.439], [0.415, 5.432, 7.314], [0.661, 0.433, 1.194], [2.277, 2.409, 1.532], [7.033, 2.963, 0.758], [0.586, 1.932, 3.005], [8.594, 8.847, 4.114], [7.292, 4.22, 3.388], [6.058, 5.513, 1.258], [0.89, 0.757, 4.913]]}}, "structure_relaxed_by_dft": {"cubic_cell_side_angstrom": 9.409, "positions_angstrom": {"C": [[5.332, 0.372, 0.905], [6.628, 0.435, 0.392], [5.88, 2.88, 3.382], [2.613, 9.266, 4.741], [7.478, 5.95, 4.12], [2.449, 8.529, 5.953], [0.96, 3.457, 0.695], [2.239, 1.188, 0.196], [8.006, 5.333, 5.446], [7.737, 1.26, 0.83], [6.831, 7.048, 7.451], [6.279, 7.91, 8.392], [6.537, 7.086, 4.48], [5.524, 2.657, 1.912], [1.531, 4.727, 1.084], [0.592, 5.8, 1.231], [2.684, 8.515, 3.517], [4.14, 1.538, 7.626], [3.398, 6.436, 2.435], [6.102, 9.115, 5.792], [7.034, 8.98, 8.827], [6.56, 1.72, 4.046], [4.323, 6.556, 8.669], [8.659, 4.444, 8.416], [3.795, 5.417, 4.904], [8.887, 5.249, 2.094], [5.044, 7.7, 9.021], [5.668, 1.033, 5.117], [2.4, 7.138, 5.943], [4.849, 5.647, 7.663], [8.342, 9.252, 8.377], [3.253, 8.515, 1.165], [3.16, 9.21, 2.448], [7.945, 7.551, 6.6], [2.378, 9.284, 7.121], [4.61, 8.63, 0.577], [8.8, 6.395, 6.136], [8.685, 6.298, 3.194], [4.881, 1.362, 1.812], [2.79, 7.082, 1.251], [7.644, 3.813, 7.469], [0.322, 8.069, 1.616], [2.694, 4.952, 0.173], [6.567, 3.108, 8.28], [2.988, 6.532, 4.818], [1.424, 3.955, 4.709], [2.511, 9.246, 0.101], [8.638, 7.707, 2.635], [8.798, 8.559, 7.308], [3.763, 1.077, 2.653], [7.585, 4.526, 1.664], [0.191, 2.033, 8.362], [4.527, 4.907, 3.852], [1.286, 7.019, 1.523], [2.306, 8.573, 8.302], [5.41, 3.877, 4.289], [2.027, 6.37, 7.123], [6.905, 4.758, 6.402], [8.919, 0.914, 9.222], [1.779, 1.866, 8.345], [2.036, 7.145, 8.396], [0.026, 3.338, 9.126], [6.204, 5.863, 7.164], [2.639, 1.36, 7.2], [2.998, 6.395, 9.333], [5.75, 7.895, 3.465], [5.763, 3.835, 5.769], [2.933, 7.11, 3.552], [4.353, 5.332, 2.463], [7.236, 8.176, 5.313]], "H": [[0.934, 4.072, 6.831], [7.387, 2.137, 4.667], [1.606, 4.949, 5.11], [4.518, 0.543, 7.889], [2.115, 2.892, 8.428], [6.304, 8.743, 3.074], [5.368, 7.352, 2.624], [6.399, 9.377, 6.798], [5.783, 6.635, 5.134], [0.025, 4.419, 2.582], [0.129, 6.803, 5.432], [4.16, 2.092, 8.572], [2.563, 4.415, 8.642], [1.946, 4.634, 2.117], [7.525, 1.432, 6.527], [6.588, 6.935, 1.206], [0.368, 8.725, 6.904], [0.215, 6.235, 3.761], [4.897, 8.317, 3.974], [2.711, 5.513, 7.217], [5.21, 8.488, 5.94], [1.845, 3.972, 3.706], [8.159, 5.126, 9.1], [7.671, 7.858, 2.163]], "Si": [[8.988, 3.733, 4.874], [2.524, 2.728, 5.748], [5.658, 2.207, 6.689], [8.702, 2.353, 6.676], [3.849, 1.275, 4.509], [7.872, 1.138, 2.802], [0.165, 7.08, 9.274], [5.358, 4.33, 8.9], [3.986, 3.889, 1.187], [4.078, 4.452, 6.399], [0.405, 5.418, 7.3], [0.662, 0.409, 1.214], [2.3, 2.389, 1.568], [7.096, 2.965, 0.739], [0.578, 1.931, 2.962], [8.585, 8.873, 4.131], [7.291, 4.226, 3.419], [6.072, 5.568, 1.293], [0.872, 0.796, 4.909]]}}, "run_times": ["melt and quenches on learned NEPs in LAMMPS, and an anneal on PET-MAD-S 1.6, 6 runs (113 to 116 atoms): 5,766 to 6,343 s each on 4 vCPUs (AMD EPYC).", "r²SCAN+rVV10 relaxation in VASP, 5 runs (113 to 116 atoms): 268 to 409 s each on 16 vCPUs (AMD EPYC, Intel Xeon).", "r²SCAN response to a field in VASP, with no result, 2 runs: 2,161 to 3,716 s each on 16 vCPUs (AMD EPYC, Intel Xeon).", "r²SCAN+rVV10 elastic constants in VASP, 5 runs (113 to 116 atoms): 430 to 692 s each on 16 vCPUs (AMD EPYC, Intel Xeon).", "HSE06 levels in VASP, 3 runs (113 to 116 atoms): 42 to 98 s each on 16 vCPUs (AMD EPYC, Intel Xeon).", "r²SCAN optical spectrum in VASP, 3 runs (113 to 116 atoms): 283 to 365 s each on 16 vCPUs (AMD EPYC).", "r²SCAN response to a field in VASP (116 atoms): 727 s on 16 vCPUs (Intel Xeon).", "r²SCAN+rVV10 force constants in VASP (116 atoms): 346 s on 16 vCPUs (Intel Xeon)."]}